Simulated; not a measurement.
{"formula": "YAgZnAl", "space_group": "F-43m", "property": "orbital make-up of the electronic states", "method": {"name": "r²SCAN, with Löwdin's projections of the states", "program": "our DFT code", "known_error": "In our tests on 61 crystals, our DFT code and VASP agreed within 0.05 eV on a centre and 1 point on a share nine times in ten, but another choice of orbitals often changes a share by 10 to 60% of itself, and typically moves a centre by 0.1 eV, or by 0.3 for an early metal's d and 0.7 for a metal's p."}, "notes": ["Our DFT code projects the states on free atoms' orbitals, made orthogonal by Löwdin's method, and our own script averages over energy, so counts and shares are approximate.", "A shell's centre is the mean energy of the middle 80% of its filled states, over all its element's atoms, and its marks are the means around their 10% and 90% points. Its count includes its share of the bonds, so a formally empty shell has one too.", "In our tests against measurement (in arXiv:1505.05245 and arXiv:2007.11150), r²SCAN put the d states of Zn and Cd 1.6 to 3.2 eV too high.", "Energies are from the Fermi level, and states are counted down to −12 eV, or −17 for Y 4d, Zn 3d and Al 3p. A shell may have gaps between its marks, so its centre is a mean and needn't be a level. Weight in a distant band can pull a mark far out, and the centre too.", "Densities of states are of both spins, and are converged to about 5%, except beside narrow peaks and in dips. Those at the Fermi level are averaged over about 0.1 eV, so beside a steep edge they take in its tail.", "The rest of the states lies in shells that aren't named, such as most elements' outer s, or in no orbital, as between the atoms. Most metals' empty p shells aren't projected on, so their neighbours' counts and shares take in part of that weight.", "The d shell of Y is wide enough to take in part of the neighbours' states, so its weight in the filled states and at the Fermi level can be too high."], "values": {"filled_shells": {"Y 4d": {"electrons_per_atom": 2.7, "centre_eV": -2.77, "lower_mark_eV": -6.6, "upper_mark_eV": -0.7}, "Ag 4d": {"electrons_per_atom": 9.7, "centre_eV": -5.79, "lower_mark_eV": -6.4, "upper_mark_eV": -4.9}, "Zn 3d": {"electrons_per_atom": 9.9, "centre_eV": -7.89, "lower_mark_eV": -8.1, "upper_mark_eV": -7.7}, "Al 3p": {"electrons_per_atom": 2.8, "centre_eV": -3.02, "lower_mark_eV": -6.5, "upper_mark_eV": -1.0}}, "states_at_the_fermi_level_per_eV_per_atom": 0.26, "mean_states_per_eV_per_atom_in_ranges_from_the_fermi_level": {"−1.5 to 0 eV": 0.32, "−0.3 to 0 eV": 0.24, "0 to 0.3 eV": 0.3, "0 to 1.5 eV": 0.35}, "shares_at_the_fermi_level_percent": {"Y 4d": 47, "Al 3p": 22, "Ag 4d": 3, "Zn 3d": 1, "the rest": 27}, "states_at_the_fermi_level_per_eV_per_atom_of_its_element": {"Y 4d": 0.48, "Ag 4d": 0.036, "Zn 3d": 0.007, "Al 3p": 0.23}}, "structure": {"cell": {"a": 6.707}, "sites": [["Y", "4a", 0, 0, 0], ["Ag", "4c", 0.25, 0.25, 0.25], ["Zn", "4d", 0.75, 0.75, 0.75], ["Al", "4b", 0.5, 0.5, 0.5]], "relaxed_in": "r²SCAN", "starting_structure": "a calculated one from the Alexandria database"}, "ground_state": {"method": "r²SCAN", "program": "our DFT code", "energy_above_hull_meV_per_atom": 83, "magnetic_order": "none"}, "notes_on_the_results": {"notes": ["Within 1.5 eV of the Fermi level the density of states, per eV and atom and averaged over about 0.1 eV, is highest (0.62) at −1.40 eV. It stays above half of that from −2.53 to −0.98 eV, which reaches beyond those 1.5 eV. Within 1.5 eV of the Fermi level it is lowest (0.10) at +0.80 eV."]}, "run_times": {"this_property": ["Our DFT code, r²SCAN single point with density of states (4 atoms, 9×9×9 k-mesh, 17×17×17 k-mesh for the density of states): 16 s on 4 vCPUs (AMD EPYC)."]}}